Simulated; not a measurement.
{"formula": "ScTi2Fe9", "space_group": "R-3m", "property": "orbital make-up of the electronic states", "method": {"name": "r²SCAN, with Löwdin's projections of the states", "program": "our DFT code", "known_error": "In our tests on 61 crystals, our DFT code and VASP agreed within 0.05 eV on a centre and 1 point on a share nine times in ten, but another choice of orbitals often changes a share by 10 to 60% of itself, and typically moves a centre by 0.1 eV, or by 0.3 for an early metal's d and 0.7 for a metal's p."}, "notes": ["Our DFT code projects the states on free atoms' orbitals, made orthogonal by Löwdin's method, and our own script averages over energy, so counts and shares are approximate.", "A shell's centre is the mean energy of the middle 80% of its filled states, over all its element's atoms, and its marks are the means around their 10% and 90% points. Its count includes its share of the bonds, so a formally empty shell has one too.", "Energies are from the Fermi level, and states are counted down to −12 eV, or −17 for Sc 3d and Ti 3d. A shell may have gaps between its marks, so its centre is a mean and needn't be a level. Weight in a distant band can pull a mark far out, and the centre too.", "Densities of states are of both spins, and are converged to about 5%, except beside narrow peaks and in dips. Those at the Fermi level are averaged over about 0.1 eV, so beside a steep edge they take in its tail.", "The rest of the states lies in shells that aren't named, such as most elements' outer s, or in no orbital, as between the atoms. Most metals' empty p shells aren't projected on, so their neighbours' counts and shares take in part of that weight.", "The d shell of Sc is wide enough to take in part of the neighbours' states, so its weight in the filled states and at the Fermi level can be too high.", "The remaining notes are on the crystal's structure and ground state.", "r²SCAN puts the magnetic metals Cr, Fe and Co too low in energy beside many of their compounds, so one that has been made can seem unstable, most of all where that element is among its competing phases.", "r²SCAN can give a metal moments that are too large, or that the real one lacks, and can choose the wrong order."], "values": {"filled_shells": {"Sc 3d": {"electrons_per_atom": 1.9, "centre_eV": -1.97, "lower_mark_eV": -4.3, "upper_mark_eV": -0.5}, "Ti 3d": {"electrons_per_atom": 2.9, "centre_eV": -1.86, "lower_mark_eV": -3.8, "upper_mark_eV": -0.6}, "Fe 3d": {"electrons_per_atom": 6.8, "centre_eV": -2.41, "lower_mark_eV": -4.2, "upper_mark_eV": -0.8}}, "states_at_the_fermi_level_per_eV_per_atom": 0.4, "mean_states_per_eV_per_atom_in_ranges_from_the_fermi_level": {"−1.5 to 0 eV": 1.28, "−0.3 to 0 eV": 0.52, "0 to 0.3 eV": 0.39, "0 to 1.5 eV": 0.82}, "shares_at_the_fermi_level_percent": {"Fe 3d": 57, "Ti 3d": 17, "Sc 3d": 5, "the rest": 21}, "states_at_the_fermi_level_per_eV_per_atom_of_its_element": {"Sc 3d": 0.22, "Ti 3d": 0.4, "Fe 3d": 0.3}}, "structure": {"cell": {"a": 4.868, "c": 23.662}, "sites": [["Sc", "3a", 0, 0, 0], ["Ti", "6c", 0, 0, 0.1439], ["Fe", "3b", 0, 0, 0.5], ["Fe", "6c", 0, 0, 0.3331], ["Fe", "18h", 0.1653, 0.8347, 0.2482]], "relaxed_in": "r²SCAN", "starting_structure": "a calculated one from the Alexandria database"}, "ground_state": {"method": "r²SCAN", "program": "our DFT code", "energy_above_hull_meV_per_atom": 34, "magnetic_order": "ferrimagnetic"}, "notes_on_the_results": {"notes": ["Within 1.5 eV of the Fermi level the density of states, per eV and atom and averaged over about 0.1 eV, is highest (1.95) at −1.05 eV. Within 1.5 eV of the Fermi level it is lowest (0.39) at +0.25 eV."]}, "run_times": {"this_property": ["Our DFT code, r²SCAN single point with density of states (12 atoms, 9×9×9 k-mesh, 16×16×16 k-mesh for the density of states, spin-polarised): 87 s on 16 vCPUs (AMD EPYC)."]}}